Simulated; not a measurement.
{"formula": "Pb4SnF10", "space_group": "R-3m", "property": "band gap", "method": {"name": "HSE06, without phonons or spin–orbit coupling, but for the values that name the coupling", "program": "dft", "known_error": "In our tests on ten halides of Tl or Pb, HSE06 without spin–orbit coupling missed the measured gap by 0.3 eV on average, either way."}, "notes": ["HSE06's band edges were sought on its k-mesh, at points where the ground state's bands lie at or near their edges, and where its own levels pointed to a narrower gap. So a place that symmetry doesn't fix is usually taken from those bands, and is only rough.", "The change that spin–orbit coupling makes to the gap is from HSE06 made self-consistent with it.", "In our tests on five halides of Tl or Pb, HSE06's gap with the coupling was 0.4 to 1.0 eV narrower than the measured one.", "Coordinates of k are in the reciprocal axes of the conventional cell."], "structure": {"cell": {"a": 4.175, "c": 51.071}, "sites": [["Pb", "6c", 0, 0, 0.2002], ["Pb", "6c", 0, 0, 0.3992], ["Sn", "3a", 0, 0, 0], ["F", "6c", 0, 0, 0.0489], ["F", "6c", 0, 0, 0.15], ["F", "6c", 0, 0, 0.2507], ["F", "6c", 0, 0, 0.3491], ["F", "6c", 0, 0, 0.4496]], "relaxed_in": "r²SCAN", "starting_structure": "a calculated one from the Alexandria database"}, "values": {"band_gap_eV": 4.52, "gap_type": "indirect", "valence_top_at": "near k = (0.33, 0.33, 0)", "conduction_bottom_at": "zone-boundary point k = (0, 0.5, 1)", "least_direct_gap_eV": 4.66, "least_direct_gap_at": "zone-boundary point k = (0, 0.5, 1)", "band_gap_with_spin_orbit_eV": 4.2, "least_direct_gap_with_spin_orbit_eV": 4.34}, "ground_state": {"method": "r²SCAN", "program": "dft", "energy_above_hull_meV_per_atom": 33, "band_gap_eV": 3.77, "band_gap_with_spin_orbit_eV": 3.43, "magnetic_order": "none"}, "run_times": {"this_property": ["HSE06 single point with band energies, 2 runs (15 atoms): 11 s (16 k-points, bands at 1 k-point) and 26 s (25 k-points, bands at 4 k-points) on 16 vCPUs (Intel Xeon).", "HSE06+SOC single point with band energies (15 atoms, 16 k-points, bands at 1 k-point): 36 s on 16 vCPUs (AMD EPYC).", "Together these used 19 vCPU-minutes."]}}